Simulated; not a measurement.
{"material": "amorphous SiO₂/largely crystalline HfO₂ with an oxide layer of 75% B and 25% Ga", "family": "dipole layers between amorphous silica and largely crystalline hafnia", "design": {"dopant": "B", "codopant": "Ga", "share": 25}, "added_cations_1e14_per_cm2": {"B": 5.44, "Ga": 1.81}, "method": "Learned potentials made this structure. NEP89 quenched the two films, and PET-MAD relaxed them, and then, with every mass set to 25 u, melted the middle of the stack at 5000 K, held it at 3200 K for 4.5 ps, cooled it to 1400 K in 9 ps and then to 100 K, and relaxed it. r²SCAN at 500 eV (PAW, Γ point, dipole correction) then relaxed it for up to 12 steps, towards 0.12 eV/Å. Atoms tagged 0 stayed where the potentials put them, and those tagged 2 moved as one body. The undoped stacks' and crystalline oxides' values were calculated beforehand in the DFT code, with the same PAW files. A threshold shift is the vacuum step of a blank, which is the same stack with a layer of HfO₂, less this stack's.", "check_against_measurements": "This method missed its check: for six elements, differences between mean shifts were 0.32 V off, where 0.25 was allowed and predicting no change gives 0.44. That supports a large change's direction, and not its size. The other quantities are unchecked. No measured shift was compared for B. No measured shift was compared for Ga.", "limits": "There is no silicon channel, gate metal or fixed charge, and the layer was put at the interface by hand. The potentials have no explicit long-range electrostatics. PET-MAD's energies favour large dipoles more than r²SCAN's do, so it probably exaggerates differences between layers. The slab's free faces can set its gap. The melt's height is fixed by an assumed volume for each oxide, which the added thickness mostly repeats.", "note": "This is one small glass. Its step scatters from glass to glass by 0.6 to 1.2 V, depending on the layer, so only the mean of many is a prediction. A state's shares are as the DFT code divides it among the atoms, and another division would give other shares.", "zero_of_the_shifts": "The blank only adds HfO₂ to HfO₂, which should shift nothing, yet its vacuum step lies 0.26 ± 0.05 V from that of the stack with no layer, for an unknown cause. So the zero of these shifts is unsure by about that much, and those from the blank were mostly more negative than the measured ones.", "threshold_shift_of_all_cells_V": {"mean": 0.026, "standard_error": 0.08, "cells": 128, "mean_from_the_stack_with_no_layer": 0.29}, "r2SCAN": {"vacuum_step_hafnia_less_silica_eV": -1.343, "slab_gap_eV": 3.957, "highest_filled_state_shares": {"Si": 0.0, "O": 0.94, "Hf": 0.06, "B": 0.0, "Ga": 0.0}, "lowest_empty_state_shares": {"Si": 0.0, "O": 0.38, "Hf": 0.6, "B": 0.01, "Ga": 0.01}, "threshold_shift_V": -0.574, "largest_force_left_eV_per_angstrom": 0.061, "dopants": {"B": {"effective_coordination_number": 3.11, "oxygen_bond_angstrom": 1.39, "share_of_its_oxygens_on_Si": 0.17, "share_of_its_oxygens_on_Hf": 0.72}, "Ga": {"effective_coordination_number": 3.87, "oxygen_bond_angstrom": 1.859, "share_of_its_oxygens_on_Si": 0.12, "share_of_its_oxygens_on_Hf": 0.88}}, "Si_O_Si_bridges": 45, "oxygens_on_one_Si": 6, "O_O_bonds": 0}, "structure_from_the_learned_potentials": {"cell_angstrom": [10.5, 10.5, 28.0], "elements": "Si Si O O Si O Si O O O O O Si O O O Si O O O O Si O O Si O O O O O Si O O O O O O Si O O Si O O O Si O O O O O O Si O Si O O O Si O Si Si O Si Si Si Si Si O Si O Si O O O O Hf O Hf O O Hf O O Hf Hf Hf O Hf Hf O Hf O O O O O O O O Hf Hf O O O Hf Hf O Hf O O O O O Hf O O Hf Hf O O O Hf O O O O O Hf O O O Hf Hf O O O O Hf Hf Hf O O O O O O O B O Ga O B O B B O B O B Ga O O O O", "tags": "11101100101010010100111100111001100011101110011100100000011110100000011022212222111112112111122221212221221222112112221111211121112221221121212111111111111111111111", "positions_angstrom": [[6.949, 7.353, 13.227], [9.443, 3.359, 11.22], [9.357, 7.772, 9.762], [8.092, 8.083, 7.474], [0.092, 2.326, 8.747], [8.173, 8.13, 12.444], [3.524, 4.917, 7.499], [3.116, 3.634, 6.555], [1.901, 9.779, 9.898], [4.098, 6.416, 5.008], [4.32, 3.267, 11.148], [0.769, 2.7, 5.578], [1.497, 8.625, 12.909], [2.774, 8.664, 5.977], [2.64, 6.227, 7.14], [7.797, 1.592, 9.272], [5.498, 5.743, 5.64], [10.4, 3.392, 9.928], [1.29, 6.825, 5.052], [4.812, 10.078, 5.572], [4.326, 8.557, 10.163], [4.484, 4.692, 10.342], [10.481, 3.392, 12.484], [3.864, 0.618, 10.572], [6.309, 0.128, 5.766], [5.06, 5.32, 7.146], [5.496, 7.812, 12.594], [4.168, 6.031, 11.184], [3.47, 4.62, 9.078], [6.863, 2.955, 7.209], [2.055, 2.389, 6.534], [5.228, 2.056, 9.016], [2.85, 8.099, 12.184], [10.346, 6.828, 7.393], [1.585, 2.335, 8.093], [8.13, 5.674, 8.487], [0.477, 9.482, 11.892], [7.692, 0.954, 10.761], [6.224, 1.315, 11.36], [6.619, 6.899, 5.584], [0.849, 0.152, 10.76], [10.443, 0.846, 9.53], [7.11, 7.008, 10.475], [3.594, 10.123, 8.007], [2.75, 7.057, 5.746], [8.393, 4.577, 10.978], [6.032, 4.718, 9.858], [7.904, 9.847, 10.616], [6.418, 1.572, 5.006], [9.166, 7.465, 5.152], [8.75, 1.891, 11.561], [3.431, 10.082, 6.4], [10.021, 4.987, 5.641], [7.791, 7.989, 5.866], [2.642, 0.963, 6.036], [6.151, 4.342, 5.032], [6.517, 0.387, 7.351], [4.244, 7.624, 11.534], [8.203, 6.336, 17.117], [3.478, 9.856, 9.613], [4.889, 1.846, 10.593], [9.66, 3.036, 7.562], [7.44, 5.468, 9.974], [9.029, 7.041, 8.313], [10.364, 6.546, 5.782], [6.956, 3.012, 5.576], [6.589, 1.735, 8.236], [8.534, 3.008, 5.179], [9.867, 3.431, 5.987], [1.238, 1.451, 11.699], [8.175, 8.243, 10.822], [7.341, 9.453, 5.313], [5.851, 7.431, 22.987], [8.243, 9.18, 20.98], [3.043, 0.43, 22.935], [10.029, 10.478, 17.72], [5.522, 2.181, 21.176], [9.66, 0.427, 21.466], [5.85, 0.431, 22.988], [2.994, 9.182, 20.978], [8.04, 5.491, 15.192], [8.156, 0.841, 14.436], [8.957, 1.792, 17.104], [8.076, 2.226, 18.886], [9.564, 2.004, 15.148], [6.995, 9.18, 22.565], [4.91, 2.104, 16.686], [2.561, 2.21, 18.853], [4.409, 7.431, 21.461], [0.894, 1.918, 14.034], [3.201, 5.763, 18.84], [0.784, 7.309, 13.523], [1.76, 7.052, 18.525], [5.522, 5.68, 21.175], [2.993, 2.182, 20.978], [0.601, 0.427, 22.991], [2.993, 5.684, 20.979], [0.814, 8.929, 17.545], [8.291, 3.932, 22.94], [5.335, 4.148, 17.337], [1.746, 5.678, 22.566], [5.85, 3.932, 22.989], [0.271, 9.179, 21.178], [8.848, 8.933, 17.128], [6.996, 5.68, 22.566], [1.746, 2.178, 22.566], [1.958, 2.561, 16.876], [6.995, 2.18, 22.566], [0.601, 3.929, 22.994], [3.042, 3.93, 22.934], [4.146, 7.714, 19.206], [3.358, 4.926, 16.982], [8.243, 2.182, 20.981], [2.178, 0.588, 15.339], [9.448, 7.036, 19.279], [3.043, 7.431, 22.937], [9.659, 7.428, 21.466], [4.41, 3.932, 21.462], [9.33, 0.663, 19.414], [4.122, 3.751, 19.217], [3.657, 1.761, 14.672], [7.656, 5.955, 19.002], [0.271, 5.678, 21.179], [3.233, 10.095, 16.898], [9.609, 3.923, 19.255], [5.34, 6.083, 18.083], [0.27, 2.179, 21.181], [10.244, 7.162, 17.473], [1.408, 0.52, 18.838], [3.975, 0.45, 19.205], [0.603, 7.428, 22.99], [1.748, 9.177, 22.565], [9.659, 3.928, 21.467], [7.32, 5.788, 13.328], [8.292, 7.431, 22.94], [8.292, 0.429, 22.938], [6.963, 3.973, 18.604], [2.472, 9.234, 18.7], [4.41, 0.432, 21.463], [5.228, 0.14, 17.602], [5.521, 9.181, 21.175], [7.102, 7.66, 14.852], [8.243, 5.683, 20.981], [0.31, 4.997, 17.458], [6.016, 1.8, 14.59], [6.586, 7.512, 19.432], [0.29, 0.546, 15.967], [4.83, 1.923, 15.262], [9.164, 3.89, 15.096], [1.744, 4.342, 16.273], [6.398, 4.563, 15.811], [0.752, 2.254, 12.708], [6.476, 10.361, 15.852], [5.493, 7.513, 18.557], [0.288, 4.3, 18.653], [10.044, 6.64, 15.415], [6.905, 0.824, 14.932], [1.527, 3.996, 19.184], [0.634, 6.424, 14.574], [7.226, 8.651, 16.356], [5.7, 8.572, 17.512], [1.99, 9.634, 14.082], [6.623, 0.968, 18.629], [1.505, 5.394, 14.806]]}, "structure_after_r2SCAN": {"cell_angstrom": [10.5, 10.5, 28.0], "elements": "Si Si O O Si O Si O O O O O Si O O O Si O O O O Si O O Si O O O O O Si O O O O O O Si O O Si O O O Si O O O O O O Si O Si O O O Si O Si Si O Si Si Si Si Si O Si O Si O O O O Hf O Hf O O Hf O O Hf Hf Hf O Hf Hf O Hf O O O O O O O O Hf Hf O O O Hf Hf O Hf O O O O O Hf O O Hf Hf O O O Hf O O O O O Hf O O O Hf Hf O O O O Hf Hf Hf O O O O O O O B O Ga O B O B B O B O B Ga O O O O", "tags": "11101100101010010100111100111001100011101110011100100000011110100000011022212222111112112111122221212221221222112112221111211121112221221121212111111111111111111111", "positions_angstrom": [[6.622, 7.442, 13.075], [9.393, 3.47, 11.159], [9.314, 7.776, 9.776], [8.092, 8.083, 7.474], [0.085, 2.365, 8.73], [7.924, 8.193, 12.403], [3.524, 4.917, 7.499], [3.116, 3.634, 6.555], [1.804, 9.884, 9.849], [4.098, 6.416, 5.008], [4.279, 3.241, 11.134], [0.769, 2.7, 5.578], [1.15, 8.592, 12.779], [2.774, 8.664, 5.977], [2.64, 6.227, 7.14], [7.78, 1.651, 9.287], [5.498, 5.743, 5.64], [10.358, 3.458, 9.877], [1.29, 6.825, 5.052], [4.812, 10.078, 5.572], [4.064, 8.472, 10.081], [4.403, 4.679, 10.351], [10.467, 3.541, 12.372], [3.863, 0.568, 10.577], [6.309, 0.128, 5.766], [5.06, 5.32, 7.146], [5.201, 7.936, 12.45], [3.979, 5.989, 11.198], [3.424, 4.594, 9.065], [6.863, 2.955, 7.209], [2.055, 2.389, 6.534], [5.214, 2.037, 9.007], [2.529, 8.036, 12.115], [10.346, 6.828, 7.393], [1.585, 2.335, 8.093], [8.13, 5.674, 8.487], [0.224, 9.512, 11.734], [7.674, 1.009, 10.77], [6.198, 1.328, 11.358], [6.619, 6.899, 5.584], [0.721, 0.209, 10.701], [10.338, 0.903, 9.481], [7.017, 7.087, 10.376], [3.594, 10.123, 8.007], [2.75, 7.057, 5.746], [8.33, 4.669, 10.954], [5.951, 4.779, 9.871], [7.908, 9.909, 10.581], [6.418, 1.572, 5.006], [9.166, 7.465, 5.152], [8.706, 1.993, 11.572], [3.431, 10.082, 6.4], [10.021, 4.987, 5.641], [7.791, 7.989, 5.866], [2.642, 0.963, 6.036], [6.151, 4.342, 5.032], [6.517, 0.387, 7.351], [3.942, 7.596, 11.465], [7.575, 6.381, 16.9], [3.38, 9.867, 9.59], [4.857, 1.825, 10.58], [9.66, 3.036, 7.562], [7.36, 5.531, 9.941], [9.029, 7.041, 8.313], [10.364, 6.546, 5.782], [6.956, 3.012, 5.576], [6.589, 1.735, 8.236], [8.534, 3.008, 5.179], [9.867, 3.431, 5.987], [1.115, 1.489, 11.661], [8.097, 8.29, 10.784], [7.341, 9.453, 5.313], [5.074, 7.536, 22.772], [7.467, 9.285, 20.765], [2.267, 0.535, 22.719], [9.357, 10.551, 17.54], [4.746, 2.286, 20.961], [8.884, 0.532, 21.25], [5.074, 0.536, 22.772], [2.217, 9.286, 20.762], [7.468, 5.488, 15.014], [7.538, 0.828, 14.231], [8.291, 1.845, 16.867], [7.386, 2.314, 18.65], [8.964, 1.98, 14.919], [6.218, 9.285, 22.349], [4.292, 2.169, 16.452], [1.866, 2.284, 18.654], [3.632, 7.536, 21.245], [0.356, 1.859, 13.898], [2.528, 5.841, 18.611], [0.312, 7.324, 13.319], [1.058, 7.073, 18.288], [4.746, 5.785, 20.96], [2.216, 2.286, 20.763], [-0.175, 0.532, 22.775], [2.216, 5.789, 20.763], [0.133, 8.998, 17.408], [7.515, 4.036, 22.724], [4.652, 4.233, 17.079], [0.97, 5.782, 22.35], [5.074, 4.036, 22.774], [-0.505, 9.284, 20.962], [8.189, 9.004, 16.95], [6.219, 5.785, 22.35], [0.97, 2.283, 22.35], [1.299, 2.594, 16.673], [6.219, 2.284, 22.35], [-0.176, 4.033, 22.778], [2.265, 4.035, 22.718], [3.446, 7.8, 18.985], [2.666, 4.979, 16.765], [7.466, 2.286, 20.766], [1.572, 0.594, 15.186], [8.742, 7.111, 19.066], [2.266, 7.536, 22.721], [8.882, 7.533, 21.25], [3.633, 4.036, 21.246], [8.61, 0.768, 19.202], [3.401, 3.854, 19.01], [3.047, 1.749, 14.461], [6.964, 6.023, 18.774], [-0.506, 5.783, 20.963], [2.58, 10.142, 16.76], [8.857, 4.041, 19.033], [4.63, 6.171, 17.832], [-0.506, 2.284, 20.965], [9.582, 7.228, 17.275], [0.708, 0.601, 18.664], [3.286, 0.547, 19.01], [-0.174, 7.533, 22.775], [0.971, 9.282, 22.349], [8.882, 4.033, 21.251], [6.911, 5.856, 13.125], [7.516, 7.536, 22.725], [7.516, 0.534, 22.723], [6.244, 4.048, 18.367], [1.782, 9.318, 18.529], [3.634, 0.537, 21.247], [4.561, 0.22, 17.406], [4.745, 9.286, 20.959], [6.634, 7.693, 14.701], [7.466, 5.787, 20.765], [-0.384, 5.027, 17.233], [5.409, 1.84, 14.361], [5.884, 7.569, 19.212], [-0.332, 0.546, 15.788], [4.219, 1.958, 15.035], [8.579, 3.873, 14.849], [1.057, 4.365, 16.073], [5.761, 4.633, 15.58], [0.528, 2.3, 12.614], [5.824, 10.417, 15.652], [4.8, 7.592, 18.33], [-0.436, 4.356, 18.437], [9.483, 6.706, 15.194], [6.278, 0.854, 14.716], [0.772, 4.009, 18.987], [0.078, 6.45, 14.369], [6.577, 8.716, 16.178], [5.028, 8.646, 17.294], [1.561, 9.572, 13.996], [5.921, 1.074, 18.442], [0.895, 5.386, 14.593]]}, "run_times": ["melt and quench of 2 cells with the learned potential PET-MAD, 64 runs (164 atoms): 2,203 to 5,410 s each on 4 vCPUs (AMD EPYC, Intel Xeon).", "r²SCAN relaxation, 128 runs (164 atoms): 99 to 746 s each on 16 vCPUs (AMD EPYC, Intel Xeon).", "HSE06 single point, 4 runs (164 atoms): 382 to 985 s each on 16 vCPUs (AMD EPYC, Intel Xeon)."]}